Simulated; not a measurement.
{"formula": "Mg2OSe", "space_group": "Pmmn", "property": "point defect", "of": {"defect": "N on Se's site"}, "method": {"name": "r²SCAN supercell at one k-point, searched from several starting structures in PBEsol, relaxed in VASP, given its energies by single points in our DFT code, corrected for its size, and set against HSE06's band edges", "program": "VASP 6.6.1 for the supercells' structures, with our DFT code for their energies, our DFT code for the band edges and the permittivity, and pydefect 0.10.1 for the correction", "known_error": "Twenty-four acceptors' levels were 0.26 eV from measured ones on average, and mostly too deep, and localised holes were up to 0.8 eV too deep; formation energies were 0.5 eV off for Schottky and Frenkel pairs, nearly all in halides, and a like calculation of neutral oxygen vacancies was 0.8 eV off. All those tests but the oxygen vacancies' had VASP's energies for the supercells, and not our DFT code's. The cells weren't relaxed again in our DFT code, which would usually change the energies only slightly. A capture's relaxation and emission peak are more sensitive to that."}, "notes": ["Charges from +1 to −1 were calculated, in a supercell of 64 atoms whose images lie 10.9 Å apart. There, at one mean-value k-point, away from Γ, VASP relaxed eight defect structures with PBEsol, and then, with r²SCAN, the best at each charge that the defect held. A relaxation stops, often at its first step in the second functional, once it is predicted to gain under 4 meV more in the first or 8 meV in the second, and that gain is counted. One that runs out of steps may have up to 50 meV left. The size correction (after Kumagai and Oba) uses a static permittivity of 12.6 to 15.2 by axis.", "Aligned by the mean electrostatic potential, HSE06's valence-band top lies 0.36 eV below r²SCAN's, and its conduction-band bottom 0.12 eV below r²SCAN's, whose gap is 3.33 eV with the supercell's settings. Unless it is said below, a deep level stays put while those edges move, so its depth changes by that edge's shift.", "The remaining notes are on the crystal's structure and ground state.", "The gap in r²SCAN is typically 20 to 30% too narrow, by our tests."], "caution": "Some of these results are doubtful; see the notes after them.", "structure": {"origin_choice": 2, "cell": {"a": 3.684, "b": 4.047, "c": 8.092}, "sites": [["Mg", "2a", 0.25, 0.25, 0.1697], ["Mg", "2b", 0.25, 0.75, 0.4538], ["O", "2a", 0.25, 0.25, 0.4237], ["Se", "2a", 0.25, 0.25, 0.8339]], "relaxed_in": "r²SCAN", "starting_structure": "a calculated one from the Alexandria database"}, "values": {"host_band_gap_eV": 3.57, "stable_charges": [0, -1], "further_charges_may_be_stable": true, "transition_levels": [{"charges": "0/-1", "above_valence_band_eV": 0.83, "below_conduction_band_eV": 2.75, "kind": "hole localised at the defect"}], "formation_energy_with_fermi_level_at_valence_band_top_eV": {"0": 2.72, "-1": 3.54}, "formation_energy_with_fermi_level_in_mid_gap_eV": 1.76, "growth_for_these_energies": {"favours_the_defect": "most", "chemical_potentials_from_elements_at_0_K_eV": {"N": -1.03, "Se": -2.1}, "in_equilibrium_with": ["the phases into which the crystal would decompose, in its place", "N₂ gas at 1000 K and 1 bar", "solid MgSe from the Materials Project", "solid Mg₃N₂ from the Materials Project"]}, "unpaired_electrons": {"0": 1, "-1": 0}, "capture_of_a_carrier": {"charge_before": 0, "captures": "electron", "zero_phonon_line_eV": 2.75, "relaxation_energy_eV": 0.97, "mean_phonon_energy_meV": 39, "huang_rhys_factor": 24.8, "classical_barrier_to_nonradiative_capture_eV": 0.82, "emission_peak_if_radiative_eV": 1.78, "emission_width_at_300_K_eV": 0.57}}, "ground_state": {"method": "r²SCAN", "program": "our DFT code", "energy_above_hull_meV_per_atom": 71, "magnetic_order": "none"}, "notes_on_the_results": {"notes": ["The formation energies and levels are from single points in our DFT code with r²SCAN, at the same k-point, on the structures that VASP relaxed: the perfect cell's and the defect's at a charge of −1, and also as the trapped hole distorts it. The elements' energies are our DFT code's too, as the chemical potentials are. The structures, the spins, the orbitals that decide which states count and the relaxation that follows a capture are VASP's. So are r²SCAN's own gap and band edges above.", "At the level (0/−1) the hole is localised on a single N (one with 5 Mg neighbours). Its energy is taken from the orbital that it empties, in the distorted cell with that orbital filled, since r²SCAN would spread it out, and moves with the valence-band top from r²SCAN to HSE06. It isn't known whether the defect can turn positive, since no starting structure put a second hole into the first one's distortion.", "At a charge of −1, it has 5 Mg at 2.19 to 2.23 Å, where Se had 7 Mg at 2.72 to 2.97 Å (of which 2 Mg are now 3.29 Å away). At a charge of 0 the defect has the localised hole. 75% of its orbital is on one N. The N's 5 bonds to Mg, of 2.19 to 2.23 Å, lengthen by between 0.09 and 0.62 Å. The N moves 0.27 Å relative to those neighbours.", "These energies put the crystal 71 meV per atom above its competing phases of other formulas, so it is taken as level with them, which narrows the chemical potentials' range or fixes them.", "At a charge of 0 the defect can capture an electron from the conduction-band bottom, which frees 2.75 eV. The atoms then move, by 2.9 amu^½ Å in mass-weighted distance, and give 0.97 eV to phonons, so the emission peaks at 1.78 eV. Of that relaxation, 0.29 eV is the correction for the cell's size, mostly for the ions' polarisation beyond it. The motion and its forces are only those within the cell. By the forces that set off that motion, the phonons' mean energy is 39 meV, and so the Huang–Rhys factor is 25. That makes the band 0.46 eV wide at half its height in the cold, and 0.57 eV at 300 K. The two states' parabolas cross 0.82 eV up, which is the classical barrier to capture without light. Any error in HSE06's gap passes into these energies. Stiff modes rule the phonons' mean energy, so the Huang–Rhys factor is a lower bound. In our tests in GaN, this method's emission peaks were 0.15 to 0.9 eV too low.", "N₂ and O₂ are taken as no richer than at 1000 K and 1 bar, and all else is at 0 K. With the Fermi level less than 0.03 eV below the conduction-band bottom its energy is below zero, so it would form until it had pushed the Fermi level back. No growth is in equilibrium with so unstable a crystal. Its own atoms' chemical potentials are on average 0.07 eV higher than those that are used, and one element's may be many times that, which would shift the formation energies, but not the levels.", "Only the nearest neighbours are listed, so longer bonds may be left out. HSE06 often makes so wide a gap too narrow, by a few tenths of an eV or, in the widest, by over 2 eV, so levels may lie further from one edge or both than is given, and one just inside the true gap may be missed. The edges' error also passes into the formation energies of charged states, and of those with a shallow or localised carrier."]}, "run_times": {"this_property": ["Our DFT code, r²SCAN single point (8 atoms, 72 k-points): 5 s on 4 vCPUs (Intel Xeon 6975P-C).", "Our DFT code, HSE06 single point with band energies (8 atoms, 75 k-points, bands at 3 k-points): 28 s on 16 vCPUs (Intel Xeon).", "Our DFT code, r²SCAN single point with band energies (8 atoms, 160 k-points, bands at 4 k-points): 5 s on 4 vCPUs (AMD EPYC 9R45).", "Our DFT code, r²SCAN DFPT Γ-point phonons, permittivity and Born charges with their ground state (8 atoms, 72 k-points, 500-point k-mesh for the density and further k-points of its own for the field's response): 26 s on 16 vCPUs (AMD EPYC).", "pydefect, finite-size charge corrections, 15 runs: 2 to 3 s each on 4 vCPUs, summing to 35 s.", "Our DFT code, r²SCAN single point, 3 runs (64 atoms, 1 k-point): from 14 s (charged cell) to 48 s on 4 vCPUs (Intel Xeon), summing to 78 s.", "Our DFT code, r²SCAN single point with band energies (8 atoms, 160 k-points, bands at 18 k-points): 15 s on 4 vCPUs (Intel Xeon).", "Its runs, timed or not, include those on the perfect crystal, and any on an element, but not those behind its hull of competing phases."]}}